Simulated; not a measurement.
{"step": "SiI3OC(CH3)(CHC(CH3)(O))* → acac* + SiI3*", "abbreviations": {"acac": "acetylacetonate, C5H7O2"}, "face": "MnP-type RhSi(011)", "about": "Part of a network of reactions for the thermal atomic layer deposition of RhSi on itself. The slab was cut from the crystal at rev-vdW-DF2's lattice (a = 5.570, b = 3.107, c = 6.393 Å), and is 7.0 Å thick, with its lowest 50% of atoms held and Si outermost. In rev-vdW-DF2 it had the lowest surface energy of 38 endings of 9 low-index faces that aren't polar, each in its smallest cell, at chemical potentials midway between those of the film's equilibria with its two neighbouring solids. In rev-vdW-DF2's tests of this slab with Cl, CO and an adatom, a finer k-mesh than the energies' moved an energy of adsorption by up to 0.02 eV (1.2%), and more held layers by 0.05 eV (3.8%), where the percentages are of those energies' mean size. The film is taken to be this form of the crystal, though it may grow in another, or be amorphous.", "method": "Plane-wave PAW DFT in our DFT code. rev-vdW-DF2 made the structures and vibrations, from starts that learned potentials proposed, and r²SCAN+rVV10, optB88-vdW and RPBE are single points on those structures. optB88-vdW is close kin to rev-vdW-DF2, so their agreement shows little, and RPBE has no dispersion, so it binds large fragments too weakly. A star marks what is adsorbed. Each fragment is alone in its cell on a clean face, where a film that grows is crowded and rough. Energies are electronic, with no zero-point energy unless they say so. The slab is Rh48Si48, with its lowest 48 atoms held, in a cell of 1.58 nm² by 25 Å, with a dipole correction. Its k-mesh is 2×2 shifted for structures and 2×2 shifted for energies, which are extrapolated from a Gaussian smearing of 0.2 eV. Each energy had a search for lower electronic states. rev-vdW-DF2's also tested for a magnet, and the other methods have spin only where it found one. Wavenumbers are with the slab held still, so by the reduced mass the stretch of a bond to one of its atoms is too low, by up to about half where that atom is much the lighter. Reactants and products are each at their lowest found, and apart, from runs that aren't among those timed here. For a metal complex that any cycle doses, a whole silane, H2, O2, O3 and N2O, that is only among the forms in which it lands from the gas. Free molecules and solids were relaxed in rev-vdW-DF2 too, in cells and meshes of their own, and each method has one cutoff for them and the slab. Atoms count as bonded within 1.22 times the sum of their covalent radii plus 0.1 Å, and hollows of different stacking aren't told apart.", "search": "The learned potential PET-MAD began 36 scans and 80 guesses with the bonds half made, and refined the lowest. Another learned potential climbed from 32 copies of the lowest tops. DFT tried 2 of the lowest paths, and a lower one may exist. Moves between sites and conformers are taken to be faster than the step. One calculator jumped between all these structures, which is the likely cause of any warning on its trajectory's energy.", "known_errors": ["Against 15 barriers of small molecules on Ru, Rh, Ir and NiAl, derived from measurements (three are those of functionals that match molecular beams, one of them RPBE), the mean absolute error was 0.41 eV (46% of the mean size) in rev-vdW-DF2, 0.50 (55%) in r²SCAN+rVV10, 0.35 (39%) in optB88-vdW and 0.16 (18%) in RPBE. On average rev-vdW-DF2 put the 7 from the gas 0.56 eV (77%) too low, the 5 splittings on the surface 0.29 eV (31%) too low and the 3 recombinations 0.28 eV (22%) too high. In rev-vdW-DF2, 29 differences between them of over 0.2 eV (0.87 on average) were 58% off, and 86% had the right sign. So rev-vdW-DF2 missed our pass mark (0.2 eV and 25%, with differences under 50% off and 85% right in sign). RPBE met it. Trends between faces are barely tested. No measured case had a halogen, a precursor or a large ligand, or was on Mo or a silicide.", "A random 162 steps were searched again on PET-MAD alone, about three times as hard and from another seed. In rev-vdW-DF2 its top was over 0.1 eV lower (about 14% of a typical barrier) in 24, and that much higher in 11. Only 10 of the lower ones were converged saddles that lead to the products, and those were at most 0.5 eV lower.", "As a test of the program alone, VASP made r²SCAN+rVV10 single points on the same structures for 1099 steps of smaller fragments without spin. Its barriers differed from our DFT code's by a mean 0.004 eV (0.6% of their mean size), and by at most 0.03."], "outcome": "On the lowest proposed path DFT couldn't converge this step's saddle, so the barrier is only an estimate, which may be too high or too low. The top is no stationary point: DFT relaxed it with its reacting coordinates held where PET-MAD's path was highest, and with springs on any other bond within the adsorbate that was about to part. ", "in_rev-vdW-DF2": {"apart": {"SiI3OC(CH3)(CHC(CH3)(O))*": "O to 1 Si; C to 1 Si; I to 1 Si; I to 1 Rh", "acac*": "O to 1 Si (×2); C to 1 Rh (×2)"}, "at_the_top": {"bonds_to_the_slab_Å": {"O6–Si(s)": [1.69], "C9–Si(s)": [1.99], "I16–Rh(s)": [2.98]}, "own_bonds_Å": {"C1–C5": 1.5, "C5–O6": 1.39, "C5–C7": 1.35, "C7–C9": 1.5, "C9–C10": 1.53, "C9–O14": 1.46, "O14–Si15": 1.74, "Si15–I16": 2.48, "Si15–I17": 2.47, "Si15–I18": 2.46}, "bader_charge_e": -1.32, "bader_charges_e": {"C1": 0.04, "C5": 0.48, "O6": -1.35, "C7": -0.04, "C9": -0.09, "C10": 0.02, "O14": -1.31, "Si15": 1.98, "I16": -0.34, "I17": -0.39, "I18": -0.43}, "work_function_eV": {"clean": 4.84, "with_it": 4.62}, "d_band_centre_of_the_bonded_atoms_when_clean_eV": -2.07, "largest_move_of_a_slab_atom_Å": 0.27, "wavenumbers_cm-1": "14 21 28 32 47 49 61 79 83 102 117 127 171 196 212 224 243 252 285 329 350 384 414 437 466 513 557 620 633 745 833 872 923 1003 1017 1021 1049 1136 1155 1297 1339 1359 1403 1412 1418 1430 1596 2906 2913 2972 2975 3025 3030 3079"}}, "notes": ["SiI3* has no energy, as it relaxed to SiI2* + I*.", "SiI3OC(CH3)(CHC(CH3)(O))* is taken as it lands from the gas, with no full bond from its Si to the slab. A form with one may be much lower, and may be the one in which it lands on another face.", "Past the top further bonds part, to give acac* + 3 I* + Si*, so the path doesn't end at the equation's products, and any backward rate follows only from detailed balance."], "run_times": ["a search for a fragment's poses with the learned potential PET-MAD (114 atoms): 1,366 s on 16 vCPUs (AMD EPYC).", "a search for a step's saddles with the learned potential PET-MAD (114 atoms): 4,480 s on 16 vCPUs (Intel Xeon).", "rev-vdW-DF2 search for a saddle and its ends in our DFT code, with the learned potential PET-MAD choosing the steps (114 atoms): 7,163 s on 16 vCPUs (AMD EPYC).", "rev-vdW-DF2 relaxation of a slab in our DFT code (96 atoms): 34 s on 16 vCPUs (AMD EPYC).", "rev-vdW-DF2 single point on a slab in our DFT code, with a search for lower electronic states, 3 runs (96 to 114 atoms): 30 to 346 s each on 16 vCPUs (AMD EPYC).", "r²SCAN+rVV10 single point on a slab in our DFT code, with a search for lower electronic states, 2 runs (96 to 114 atoms): 138 to 253 s each on 16 vCPUs (AMD EPYC, Intel Xeon).", "optB88-vdW single point on a slab in our DFT code, with a search for lower electronic states, 2 runs (96 to 114 atoms): 26 to 52 s each on 16 vCPUs (AMD EPYC).", "RPBE single point on a slab in our DFT code, with a search for lower electronic states, 2 runs (96 to 114 atoms): 19 to 37 s each on 16 vCPUs (AMD EPYC).", "searches for saddles and their ends with a learned potential, and not DFT (114 atoms): 31 s on one shared H100.", "rev-vdW-DF2 force constants of an adsorbate by finite differences in our DFT code, 3 runs (114 atoms): 943 to 2,834 s each on 16 vCPUs (AMD EPYC, Intel Xeon)."]}